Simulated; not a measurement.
{"formula": "BaMgCu2", "space_group": "R-3m", "property": "orbital make-up of the electronic states", "method": {"name": "r²SCAN, with Löwdin's projections of the states", "program": "our DFT code", "known_error": "In our tests on 61 crystals, our DFT code and VASP agreed within 0.05 eV on a centre and 1 point on a share nine times in ten, but another choice of orbitals often changes a share by 10 to 60% of itself, and typically moves a centre by 0.1 eV, or by 0.3 for an early metal's d and 0.7 for a metal's p."}, "notes": ["Our DFT code projects the states on free atoms' orbitals, made orthogonal by Löwdin's method, and our own script averages over energy, so counts and shares are approximate.", "A shell's centre is the mean energy of the middle 80% of its filled states, over all its element's atoms, and its marks are the means around their 10% and 90% points. Its count includes its share of the bonds, so a formally empty shell has one too.", "Energies are from the Fermi level, and states are counted down to −12 eV, or −17 for Ba 5p. A shell may have gaps between its marks, so its centre is a mean and needn't be a level. Weight in a distant band can pull a mark far out, and the centre too.", "Densities of states are of both spins, and are converged to about 5%, except beside narrow peaks and in dips. Those at the Fermi level are averaged over about 0.1 eV, so beside a steep edge they take in its tail.", "The empty d shell of Ba is projected on for the shares, and not for the counts.", "The d shell of Ba is wide enough to take in part of the neighbours' states, so its weight at the Fermi level can be too high.", "These states are calculated without spin–orbit coupling, which would split Ba 5p."], "caution": "Some of these results are doubtful; see the notes after them.", "structure": {"cell": {"a": 4.54, "c": 16.691}, "sites": [["Ba", "3a", 0, 0, 0], ["Mg", "3b", 0, 0, 0.5], ["Cu", "6c", 0, 0, 0.1872]], "relaxed_in": "r²SCAN", "starting_structure": "a calculated one from the Alexandria database"}, "values": {"filled_shells": {"Ba 5p": {"electrons_per_atom": 6.0, "centre_eV": -14.17, "lower_mark_eV": -14.3, "upper_mark_eV": -14.1}, "Cu 3d": {"electrons_per_atom": 9.9, "centre_eV": -3.0, "lower_mark_eV": -3.6, "upper_mark_eV": -2.4}}, "states_at_the_fermi_level_per_eV_per_atom": 0.57, "mean_states_per_eV_per_atom_in_ranges_from_the_fermi_level": {"−1.5 to 0 eV": 0.4, "−0.3 to 0 eV": 0.43, "0 to 0.3 eV": 0.65, "0 to 1.5 eV": 0.75}, "shares_at_the_fermi_level_percent": {"Ba 5d": 40, "Cu 3d": 6, "the rest": 54}, "states_at_the_fermi_level_per_eV_per_atom_of_its_element": {"Ba 5d": 0.92, "Cu 3d": 0.065}}, "ground_state": {"method": "r²SCAN", "program": "our DFT code", "energy_above_hull_meV_per_atom": 59, "magnetic_order": "none"}, "notes_on_the_results": {"notes": ["Within 1.5 eV of the Fermi level the density of states, per eV and atom and averaged over about 0.1 eV, is highest (0.98) at +0.90 eV. Within 1.5 eV of the Fermi level it is lowest (0.35) at −0.45 eV.", "The rest of the states lies in shells that aren't named, such as most elements' outer s, or in no orbital, as between the atoms. At the Fermi level it is so large that the named shells are a poor description. Most metals' empty p shells aren't projected on, so their neighbours' counts and shares take in part of that weight."]}, "run_times": {"this_property": ["Our DFT code, r²SCAN single point with density of states, 2 runs (4 atoms, 9×9×9 k-mesh, 17×17×17 k-mesh for the density of states): 48 s each on 4 vCPUs (Intel Xeon).", "Of these, the runs added for the analysis of the shells (methods run: r²SCAN) used 3.2 vCPU-minutes.", "Of these, the runs added for the analysis of the Fermi level (methods run: r²SCAN) used 3.2 vCPU-minutes.", "A calculation may also rest on runs that weren't added for it."]}}